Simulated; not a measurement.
{"formula": "Bi2MgO4", "space_group": "C2/m", "property": "point defect", "of": {"defect": "Cl on O's site", "site": ["O", "4i", 0.3779, 0, 0.5502]}, "method": {"name": "HSE06 supercell at one k-point, with the atoms held where r²SCAN left them after a search in PBEsol, and corrected for its size", "program": "VASP 6.6.1, with our DFT code for the band gap and the permittivities, and pydefect 0.10.1 for the correction"}, "notes": ["Charges from +1 to −1 were calculated, in a supercell of 56 atoms whose images lie 9.5 Å apart. There, at one mean-value k-point, away from Γ, VASP relaxed twelve defect structures with PBEsol, and then, with r²SCAN, the best at each charge that the defect held. A relaxation stops, often at its first step in the second functional, once it is predicted to gain under 4 meV more in the first or 8 meV in the second, and that gain is counted. One that runs out of steps may have up to 50 meV left. The size correction (after Kumagai and Oba) uses a static permittivity of 8 to 42 by axis. Of two sites it is on the one that is lowest at a charge of +1, by 0.24 eV in PBEsol. Its other charges were started only there, and on another site its levels may differ.", "Only the nearest neighbours are listed, so longer bonds may be left out.", "In such a compound of Bi, HSE06's gap may be too wide as well as too narrow, and the levels' depths err with it."], "caution": "Some of these results are doubtful; see the notes after them.", "structure": {"cell": {"a": 10.306, "b": 3.365, "c": 6.701, "beta": 115.17}, "sites": [["Bi", "4i", 0.2051, 0, 0.2265], ["Mg", "2c", 0, 0, 0.5], ["O", "4i", 0.1679, 0, 0.8056], ["O", "4i", 0.3779, 0, 0.5502]], "relaxed_in": "r²SCAN", "starting_structure": "a calculated one from the Materials Project"}, "values": {"host_band_gap_eV": 3.23, "stable_charges": null, "transition_levels": [{"charges": "+1/-1", "above_valence_band_eV": null, "below_conduction_band_eV": null}]}, "ground_state": {"method": "r²SCAN", "program": "our DFT code", "energy_above_hull_meV_per_atom": 49, "magnetic_order": "none"}, "notes_on_the_results": {"notes": ["VASP then ran HSE06 on four of the defect's structures and on the perfect cell, with the atoms held. Those are the states that were stable in r²SCAN or might become so, and the hybrid hasn't tested any other charge. The valence-band top is the perfect cell's highest level, moved by r²SCAN's step from its k-point to the true top, and the gap of 3.2 eV is HSE06's by our DFT code. These values leave out spin–orbit coupling, which narrows the ground state's gap by 0.08 eV.", "As the Fermi level rises through the gap, the defect's charge seems to go from +1 to −1. (+1/−1) isn't settled: at a charge of 0, the study in r²SCAN, with self-interaction taken out, traps its electron, and the hybrid binds it less than that study does, and by under 0.6 eV if at all, on a structure from that study. Whatever that state's energy, the charges +1 and −1 cross 3.02 eV above the valence-band top and 0.21 eV below the conduction-band bottom, so the donor level is at least that deep. The charge of −1 may not be stable at all, since the state at a charge of 0 may lie lower.", "Counting from the valence-band top, the study from r²SCAN's energies, in the same gap, has (+1/0) at 2.90 eV; (0/−1) at 3.00 eV. That study's energy at a charge of 0 isn't plain r²SCAN's, whose self-interaction tends to spread a carrier. The trapped electron's energy is taken from its orbital, as calculated in the same structure without that carrier.", "At a charge of +1, it has 2 Mg at 2.48 Å, 3 Bi at 2.83 to 2.92 Å and 5 O at 2.92 to 3.02 Å, where O had 3 Bi at 2.14 to 2.63 Å, 2 Mg at 2.21 Å and 3 O at 2.79 to 2.87 Å, and lies 0.4 Å off the site. At a charge of −1, it has 2 Mg at 2.47 Å, 2 Bi at 2.82 to 2.88 Å and 2 O at 2.94 to 3.00 Å, where O had 3 Bi at 2.14 to 2.63 Å, 2 Mg at 2.21 Å and 1 O at 2.87 Å (of which 1 Bi is now 3.36 Å away), and lies 0.4 Å off the site, and one Bi atom has moved 0.9 Å away from the defect's site.", "With self-interaction taken out, the study in r²SCAN traps an electron 0.33 eV from the conduction-band bottom, at a charge of 0. Methods can differ by half an eV or more on such a carrier, even on one structure.", "These further numbers aren't settled. A state at a charge of 0 isn't counted, since a carrier is bound less than in r²SCAN with its self-interaction taken out. If it is counted, then by HSE06's own states, at +1, 0 and −1, the metastable (+1/0) lies 0.01 eV below the conduction-band bottom.", "The remaining notes are on the crystal's structure and ground state.", "The crystal's relaxation began in space group C2/m with 14 atoms in the primitive cell, and ended within 0.03 Å of a smaller cell in that group.", "Another structure of this formula, one built by analogy with a form of MgSb₂O₄, in space group P4_2/mbc, lies 39 meV per atom below the crystal.", "Without spin–orbit coupling, a wide gap in r²SCAN of an oxide of Bi is typically within about 10% of the measured edge of absorption."], "on_the_method": {"known_error": "Twenty donors' levels were 0.13 eV from measured ones on average, but the eight deeper than 0.1 eV were 0.3 off and the worst 1.2."}}, "run_times": {"this_property": ["Our DFT code, r²SCAN single point, 2 runs (7 atoms): 7 s (108 k-points) and 19 s (450 k-points) on 4 vCPUs.", "Our DFT code, HSE06 single point with band energies (7 atoms, 108 k-points, bands at 3 k-points): 45 s on 16 vCPUs (Intel Xeon).", "Our DFT code, r²SCAN single point with band energies (7 atoms, 225 k-points, bands at 4 k-points): 9 s on 4 vCPUs (Intel Xeon Platinum 8488C).", "Our DFT code, r²SCAN DFPT Γ-point phonons, permittivity and Born charges with their ground state (7 atoms, 108 k-points, further k-points of its own for the field's response): 13 s on 16 vCPUs (AMD EPYC).", "pydefect, finite-size charge corrections, 18 runs: 2 to 4 s each on 4 vCPUs, summing to 42 s.", "Its runs, timed or not, include those on the perfect crystal, and the semilocal search for the defect's structures."]}}